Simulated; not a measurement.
{"formula": "CuAl2AsSe2", "space_group": "I-4m2", "property": "relaxed structure and formation energy", "method": {"name": "r²SCAN", "program": "dft", "known_error": "On compounds other than oxides and halides in our tests, it missed measured formation enthalpies by 0.06 eV per atom and volumes by 1.6% on average. Its competing phases and elements may have used any of our builds. Put on one zero, their energies agreed within 0.13 meV per atom in nine of ten, but about one magnetic run in fifty ended in another state."}, "notes": ["A learned potential took the relaxation's first steps, and DFT finished it. No distortion of lower symmetry was looked for, except any that an order of spins or orbitals brings, so the crystal may be unstable against one.", "The hull is built from a list of measured and predicted phases of these elements, in the same method. Most of those were relaxed by a learned potential and then loosely by DFT, which in a few left the potential's cell as it was.", "In our tests the cohesive energies of 22 transition metals missed by 0.4 eV per atom on average, and a compound carries its elements' errors in proportion.", "Our list of phases has no other structure of this formula, so none was compared.", "r²SCAN puts Cu's and Ag's filled d levels too high, so such a compound's gap is typically 0.6 to 1.1 eV too narrow, and can close."], "values": {"formation_energy_eV_per_atom": -0.698, "energy_above_hull_meV_per_atom": 13, "cohesive_energy_eV_per_atom": 3.87, "band_gap_eV": 1.15, "gap_is_direct": true, "least_direct_gap_eV": 1.15, "density_g_per_cm3": 4.4, "volume_Å3_per_atom": 22.03, "magnetic_order": "none", "dimensions_of_bonding": 3, "is_polar": false, "nearest_neighbours_Å": {"Cu–Se": 2.41, "Al–Se": 2.43, "Al–As": 2.44}, "neighbours": {"Cu": "4 Se at 2.41 Å [CuSe₄ tetrahedron]", "Al": "2 Se at 2.43 Å and 2 As at 2.44 Å [AlSe₂As₂ tetrahedron]", "As": "4 Al at 2.44 Å", "Se": "2 Cu at 2.41 Å and 2 Al at 2.43 Å"}, "shortest_distances_of_other_pairs_Å": {"Cu–Cu": 3.95, "Al–Al": 3.95, "Cu–Al": 3.96}, "lowest_mixture_of_other_formulas": [{"formula": "CuAlSe2", "space_group": "I-42d", "share_of_atoms": 0.667, "formation_energy_eV_per_atom": -0.753, "structure_is_from": "the Materials Project"}, {"formula": "AlAs", "space_group": "F-43m", "share_of_atoms": 0.333, "formation_energy_eV_per_atom": -0.626, "structure_is_from": "the Materials Project"}], "energy_above_that_mixture_meV_per_atom": 13}, "structure": {"cell": {"a": 3.954, "c": 16.907}, "sites": [["Cu", "2a", 0, 0, 0], ["Al", "4e", 0, 0, 0.3344], ["As", "2c", 0, 0.5, 0.25], ["Se", "4f", 0, 0.5, 0.5819]], "relaxed_in": "r²SCAN", "before_relaxation": {"source": "a calculated one, made by putting other elements into a structure from the Materials Project or the Crystallography Open Database and relaxing it with the learned potential PET-OMat", "space_group": "I-4m2", "cell": {"a": 4.008, "c": 16.892}, "sites": [["Cu", "2a", 0, 0, 0], ["Al", "4e", 0, 0, 0.3346], ["As", "2c", 0, 0.5, 0.25], ["Se", "4f", 0, 0.5, 0.5813]]}}, "notes_on_the_results": {"notes": ["Through its 4 Se, Cu shares corners with 4 Cu (Cu–Se–Cu 110°) and 8 Al. Through its 2 As and 2 Se, Al shares corners with 4 Cu and 8 Al (Al–Se/As–Al 108 to 110°).", "The formation energy is relative to fcc Cu, fcc Al, black As (not its usual form) and trigonal Se.", "No moments survive from a start with parallel spins.", "The band gap is direct, at Γ."]}, "run_times": {"relaxation_and_ground_state": ["r²SCAN single point, 2 runs (6 atoms): 9 s (64 k-points, spin-polarised) and 13 s (400 k-points) on 4 vCPUs (AMD EPYC).", "r²SCAN relaxation (6 atoms, 64 k-points, 4 steps): 11 s on 4 vCPUs (AMD EPYC).", "r²SCAN single point with band energies, 2 runs (6 atoms, 64 k-points): 8 s (bands at 3 k-points) and 12 s (bands at 60 k-points) on 4 vCPUs (AMD EPYC).", "Together these used 3.5 vCPU-minutes."]}}